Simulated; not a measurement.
{"formula": "BaLaMnSnO6", "space_group": "Cm", "property": "magnetic ordering temperature, exchange couplings and magnons", "method": {"name": "r²SCAN+U (U = 1.7 eV on Mn) fit to collinear orders' energies, with a classical Monte Carlo", "program": "The DFT code and UppASD 6.0.2", "known_error": "On oxides and fluorides with a U it was mostly too low, and came within a quarter of the measured ordering temperature for 7 of 9 in our first test but only 1 of 11 in a second, where it gave 0.1 to 2 times the measured one, and it was far too high for a ferromagnetic iodide."}, "notes": ["The couplings are from the energies of collinear orders, with the relaxed crystal held. 18 runs were made, in cells of up to 40 atoms. The k-meshes have 36 to 75 points.", "The Curie–Weiss temperature is much rougher than an ordering temperature, and can have the wrong sign where couplings compete.", "A coupling's neighbours are the number of such pairs that an atom of its first site has, on average.", "With the same couplings, quantum spins S would have mean-field and Curie–Weiss temperatures (S + 1)/S times as large as these classical ones.", "With a U the couplings and magnons may still be too strong. Classical spins order too low, which can hide that in the temperature.", "The values leave out spin–orbit coupling.", "The remaining notes are on the crystal's structure and ground state.", "In our tests on oxides, the gap in r²SCAN with a U missed measured ones by 0.5 eV on average, and was about as often too wide as too narrow.", "r²SCAN+U can choose the wrong magnetic order, or give one to a crystal that really has none."], "caution": "Some of these results are doubtful; see the notes after them.", "values": {"curie_temperature_K": 38, "mean_field_temperature_K": 53, "curie_weiss_temperature_K": 53, "model_keeps_the_order": true, "magnon_bandwidth_meV": 14, "spin_wave_stiffness_meV_Å2": 31, "exchange_stiffness_pJ_per_m": 0.37, "mean_spins_with_what_they_induce_μB": {"Mn": 4.0}, "chief_couplings": [{"pair": "Mn–Mn", "distance_Å": 5.64, "neighbours": 2, "J_meV": 0.23}, {"pair": "Mn–Mn", "distance_Å": 5.74, "neighbours": 4, "J_meV": 2.65}, {"pair": "Mn–Mn", "distance_Å": 5.83, "neighbours": 4, "J_meV": 0.74}, {"pair": "Mn–Mn", "distance_Å": 7.96, "neighbours": 4, "J_meV": -0.07}]}, "structure": {"cell": {"a": 10.02, "b": 5.616, "c": 5.641, "beta": 122.98}, "sites": [["Ba", "2a", 0, 0, 0], ["La", "2a", 0.495, 0, 0.4756], ["Mn", "2a", 0.7513, 0, 0.2525], ["Sn", "2a", 0.2482, 0, 0.7442], ["O", "2a", 0.0096, 0, 0.5492], ["O", "2a", 0.4839, 0, 0.89], ["O", "4b", 0.2105, 0.2702, 0.4616], ["O", "4b", 0.2858, 0.244, 0.0557]], "relaxed_in": "r²SCAN+U (U = 1.7 eV on Mn)", "starting_structure": "a calculated one from the Alexandria database"}, "ground_state": {"method": "r²SCAN+U", "program": "dft", "energy_above_hull_meV_per_atom": 61, "magnetic_order": "ferromagnetic"}, "notes_on_the_results": {"notes": ["They are fitted to E = −Σ J e·e over pairs of unit vectors, so a positive J favours parallel spins. There are 6 couplings, out to 8.4 Å, which take in those of longer bonds. Of the couplings, 2 are too small to tell from none, and taken as none. The fit misses the energies by 0.17 meV per spin, where those energies span 14 meV per spin. So large a misfit could hide weak couplings that matter, so the results are rough.", "All of one atom's couplings add up to: Mn +13.7 meV.", "In the model this order is stable against every small turn, so no spiral, canting or other order lies lower.", "The magnons are from linear spin-wave theory without anisotropy. Their stiffness is the geometric mean of three principal values that run from 17 to 70 meV Å².", "The remaining notes are on the crystal's structure and ground state.", "The gap depends on the magnetic order: on the k-points of the final runs in r²SCAN+U, an order with opposed spins at +3.3 meV per Mn has a gap about 0.4 eV wider than the given order's."]}, "run_times": {"this_property": ["r²SCAN+U single point, 18 runs (spin-polarised): from 14 s (20 atoms, 72 k-points) to 60 s (40 atoms, 36 k-points) on 16 vCPUs (AMD EPYC), summing to 8.9 min.", "UppASD, classical Heisenberg Monte Carlo temperature scan with the model's ground state and spin waves (1 spin and 7 couplings per cell, supercells of some thousands of spins): 24 s on 16 vCPUs (AMD EPYC).", "Together these used 2.5 vCPU-hours."]}}